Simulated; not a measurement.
{"formula": "MnScInTe3", "space_group": "P2_1/m", "property": "magnetocrystalline anisotropy and orbital moments", "method": {"name": "r²SCAN with spin–orbit coupling, in the projected form, by second variation", "program": "dft", "known_error": "On insulators with first-row d³ or high-spin d⁵ ions in our tests, it missed the measured anisotropy by up to 0.35 meV per magnetic atom. On eight of those in the DFT code, second variation missed by up to 0.13 meV, which was half of that crystal's measured value, and gave the wrong sign for one with a tiny anisotropy. r²SCAN has no unique form for spins that can tilt. On 60 random magnets with small cells, in the DFT code but with older PAW data and coarser k-meshes, the spin–orbit part in its multicollinear form, which we trust less, differed from the projected form's by a median of 21%, and had the other sign for 6. In the projected form, second variation came within 10% of self-consistent runs for 56 of the 58 of those that had both."}, "notes": ["In the calculated order, spins are opposed in all of the Mn–Mn pairs at 2.97 Å and in none at 4.25 Å. The real crystal's pattern can be another.", "The anisotropy is for 0 K, and includes the dipolar energy. We haven't tested the orbital moments against measurements.", "An element's sites are numbered as they come in the structure.", "The remaining notes are on the crystal's structure and ground state.", "Without a U, the gap in r²SCAN+rVV10 of a compound with moments on an open d shell can be several times too narrow.", "r²SCAN+rVV10 can choose the wrong magnetic order, or give one to a crystal that really has none."], "caution": "Some of these results are doubtful; see the notes after them.", "values": {"anisotropy_constant_MJ_per_m3": 0.16, "anisotropy_energy_meV_per_magnetic_atom": 0.18, "easy_axis": "[2 0 −1]", "hard_axis": "[0.79 0 1]", "direction_is_clear_of_the_known_error": false, "orbital_moments_μB": {"spins along [2 0 −1]": {"Mn": 0.043, "Sc": 0.002, "Te3": 0.0}, "spins along b": {"Mn": 0.038, "Sc": 0.002, "Te3": 0.003}}}, "structure": {"cell": {"a": 9.071, "b": 4.251, "c": 9.966, "beta": 106.87}, "sites": [["Mn", "2e", 0.0757, 0.25, 0.1008], ["Sc", "2e", 0.6683, 0.25, 0.639], ["In", "2e", 0.2028, 0.25, 0.7211], ["Te", "2e", 0.111, 0.25, 0.3772], ["Te", "2e", 0.5462, 0.25, 0.3377], ["Te", "2e", 0.77, 0.25, 0.9623]], "relaxed_in": "r²SCAN+rVV10", "starting_structure": "a calculated one from the Open Quantum Materials Database"}, "ground_state": {"method": "r²SCAN+rVV10", "program": "dft", "energy_above_hull_meV_per_atom": 38, "magnetic_order": "antiferromagnetic"}, "notes_on_the_results": {"notes": ["Spin–orbit coupling is added to the collinear state by second variation. In r²SCAN the spin moments within atomic spheres are Mn ±4.19 μB. Without spin–orbit coupling, and on a rough k-mesh, the gap is about 0.7 eV.", "The easiest direction comes out as [2 0 −1]. Spins along b cost 0.185 meV per magnetic atom more, and along [0.79 0 1], the hardest, 0.563. The barrier between the first two is K = 0.161 MJ/m³. In our tests on insulators semilocal functionals have missed by as much as this K, so which direction is easiest is in some doubt.", "In meV per magnetic atom, the energy along b less that along [2 0 −1] is made of +0.162 from spin–orbit coupling in second variation and +0.023 from the dipolar fields between the atoms (without a sample's shape). Half the change in each element's spin–orbit energy is Mn +0.089, Sc −0.001, In −0.002, Te +0.062. That splits what two elements cause together equally between them, and would add up to the first part if second order were exact.", "Orbital moments are means over a site's atoms, projected on orthogonalised (Löwdin) atomic orbitals, in second variation, and positive where parallel to the atom's spin.", "The dipolar part is summed over the spin density of the run without spin–orbit coupling. It leaves out each atom's field on itself, taking an atom to be all the points that lie nearest to it. With touching spheres as the atoms, it would be +0.024 meV per magnetic atom, in place of +0.023.", "In its projected form, r²SCAN sees the spin density only along the direction that is being tested, so a tilt of the spins away from that direction has no exchange field.", "The finest k-mesh has 384 points, with a smearing of 0.05 eV. The directions are compared by their free energies at that smearing. The PAW data and the cutoff, of 528 eV, are the defaults of the DFT code.", "The remaining notes are on the crystal's structure and ground state.", "The crystal's relaxation moved far from the starting structure."]}, "run_times": {"this_property": ["r²SCAN single point (12 atoms, 48 k-points, spin-polarised): 38 s on 4 vCPUs (Intel Xeon).", "NumPy and SciPy, dipolar sum over the spin density: 11 s on 4 vCPUs (Intel Xeon).", "r²SCAN single point with force-theorem magnetic anisotropy, continued from the converged state, 2 runs (12 atoms, 48 k-points, spin-polarised): 2.6 min and 8.3 min (384-point k-mesh for the non-self-consistent bands) on 4 vCPUs (Intel Xeon).", "Together these used 47 vCPU-minutes."]}}